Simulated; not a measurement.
{"formula": "FeSeS", "space_group": "P2/m", "property": "elastic stiffness", "method": {"name": "r²SCAN, from the stresses under strains of about 1% with the atoms relaxed, at 0 K", "program": "dft", "known_error": "In our tests of r²SCAN on semiconductors and insulators without moments, the bulk modulus was typically 6% from the measured one (167 crystals), and the shear modulus 4%, mostly too high (57)."}, "notes": ["The constants are the independent ones, in Voigt's notation, with x along a and y in the plane of a and b.", "The first three moduli are a polycrystal's, as Hill's means of Reuss's and Voigt's bounds, and they give the sound speeds and the Debye temperature. The hydrostatic bulk modulus is a single crystal's, in the limit of zero pressure. The minimum conductivity is Cahill's estimate of what vibrations alone would carry in the same solid fully disordered, at high temperature, and isn't the crystal's.", "An elastically stable crystal can still have unstable vibrations."], "values": {"bulk_modulus_GPa": 136, "shear_modulus_GPa": 111, "young_modulus_GPa": 262, "poisson_ratio": 0.18, "elastically_stable": true, "elastic_constants_GPa": {"C11": 263, "C12": 88.8, "C13": 40.6, "C22": 274, "C23": 41.4, "C33": 349, "C44": 88.2, "C55": 118, "C66": 122, "C15": 13.6, "C25": 0.1, "C35": -5.4, "C46": -1.2}, "density_g_per_cm3": 6.14, "hydrostatic_bulk_modulus_GPa": 136, "bulk_modulus_bounds_GPa": [136, 136], "shear_modulus_bounds_GPa": [109, 113], "universal_anisotropy_index": 0.22, "bulk_over_shear_modulus": 1.23, "young_moduli_along_x_y_z_GPa": [230, 241, 339], "linear_compressibilities_along_x_y_z_per_TPa": [2.64, 2.46, 2.26], "longitudinal_sound_speed_km_per_s": 6.8, "transverse_sound_speed_km_per_s": 4.25, "mean_sound_speed_km_per_s": 4.68, "debye_temperature_K": 565, "minimum_lattice_thermal_conductivity_W_per_m_K": 1.4}, "structure": {"cell": {"a": 4.635, "b": 3.484, "c": 5.59, "beta": 92.2}, "sites": [["Fe", "1a", 0, 0, 0], ["Fe", "1h", 0.5, 0.5, 0.5], ["Se", "2m", 0.2133, 0, 0.6316], ["S", "2n", 0.2896, 0.5, 0.1278]], "relaxed_in": "r²SCAN", "starting_structure": "a calculated one from the Open Quantum Materials Database"}, "ground_state": {"method": "r²SCAN", "program": "dft", "energy_above_hull_meV_per_atom": 60, "magnetic_order": "none"}, "notes_on_the_results": {"notes": ["The remaining notes are on the crystal's structure and ground state.", "Another structure of this formula, one from Alexandria in space group P2_1/c, lies 34 meV per atom below the crystal.", "At its size, the gap in r²SCAN is typically 20 to 40% too narrow, by our tests, and can be under half the real one."]}, "run_times": {"this_property": ["r²SCAN relaxation in a fixed cell for the elastic constants, 8 runs (6 atoms, 540 k-points): from 8 s to 39 s (both of those: 4 steps) on 16 vCPUs, summing to 2.9 min."]}}